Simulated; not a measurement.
{"formula": "Ba3BiO3Cl3", "space_group": "Pnma", "property": "orbital make-up of the electronic states", "method": {"name": "r²SCAN+rVV10, with Löwdin's projections of the states", "program": "our DFT code", "known_error": "In our tests on 61 crystals, our DFT code and VASP agreed within 0.05 eV on a centre and 1 point on a share nine times in ten, but another choice of orbitals often changes a share by 10 to 60% of itself, and typically moves a centre by 0.1 eV, or by 0.3 for an early metal's d and 0.7 for a metal's p."}, "notes": ["Our DFT code projects the states on free atoms' orbitals, made orthogonal by Löwdin's method, and our own script averages over energy, so counts and shares are approximate.", "A shell's centre is the mean energy of the middle 80% of its filled states, over all its element's atoms, and its marks are the means around their 10% and 90% points. Its count includes its share of the bonds, so a formally empty shell has one too.", "What a shell has below the lowest energy that is counted, as in the 2s bands of N, O and F, is left out, so its count can be short.", "Energies are from the valence-band top, and states are counted down to −12 eV, or −17 for Ba 5p and Bi 6s. A shell may have gaps between its marks, so its centre is a mean and needn't be a level. Weight in a distant band can pull a mark far out, and the centre too.", "The shares of the highest filled and the lowest empty state are means over any states that are degenerate with them. Those within 0.3 eV can differ, since a flatter band nearby can outweigh that state.", "The rest of the states lies in shells that aren't named, such as most elements' outer s, or in no orbital, as between the atoms. Most metals' empty p shells aren't projected on, so their neighbours' counts and shares take in part of that weight.", "The empty d shell of Ba is projected on for the shares, and not for the counts.", "The d shell of Ba is wide enough to take in part of the neighbours' states, so its weight in the filled states can be too high.", "These states are calculated without spin–orbit coupling, which would split Ba 5p and Bi 6p.", "The remaining notes are on the crystal's structure and ground state.", "Without spin–orbit coupling, a wide gap in r²SCAN+rVV10 of an oxide of Bi is typically within about 10% of the measured edge of absorption.", "With spin–orbit coupling a gap in r²SCAN+rVV10 is usually too narrow, so it needn't be nearer the real one than the gap without."], "caution": "The crystal's structure or ground state is in some doubt; see the notes after the results.", "structure": {"cell": {"a": 7.008, "b": 12.008, "c": 11.963}, "sites": [["Ba", "4c", 0.1479, 0.25, 0.0244], ["Ba", "8d", 0.1714, 0.0685, 0.3884], ["Bi", "4c", 0.0962, 0.25, 0.6309], ["O", "4c", 0.2839, 0.25, 0.4985], ["O", "8d", 0.0712, 0.6277, 0.4444], ["Cl", "4c", 0.4143, 0.25, 0.234], ["Cl", "8d", 0.1135, 0.5061, 0.135]], "relaxed_in": "r²SCAN+rVV10", "starting_structure": "a measured one from the Crystallography Open Database"}, "values": {"filled_shells": {"Ba 5p": {"electrons_per_atom": 5.9, "centre_eV": -10.54, "lower_mark_eV": -10.8, "upper_mark_eV": -9.7}, "Bi 6s": {"electrons_per_atom": 1.5, "centre_eV": -7.56, "lower_mark_eV": -8.9, "upper_mark_eV": -2.0}, "Bi 6p": {"electrons_per_atom": 1.6, "centre_eV": -2.22, "lower_mark_eV": -3.4, "upper_mark_eV": -0.6}, "O 2p": {"electrons_per_atom": 5.2, "centre_eV": -1.04, "lower_mark_eV": -3.6, "upper_mark_eV": -0.1}, "Cl 3p": {"electrons_per_atom": 5.8, "centre_eV": -1.96, "lower_mark_eV": -2.8, "upper_mark_eV": -1.3}}, "shares_within_0.3_eV_of_the_valence_band_top_percent": {"O 2p": 79, "Bi 6p": 5, "Cl 3p": 4, "Ba 5d": 4, "Bi 6s": 3, "the rest": 5}, "shares_within_0.3_eV_of_the_conduction_band_bottom_percent": {"Bi 6p": 46, "O 2p": 16, "Ba 5d": 15, "Bi 6s": 2, "Cl 3p": 1, "the rest": 19}, "shares_of_the_highest_filled_state_percent": {"O 2p": 82, "Bi 6p": 5, "Bi 6s": 4, "Cl 3p": 2, "Ba 5d": 2, "the rest": 5}, "shares_of_the_lowest_empty_state_percent": {"Bi 6p": 55, "O 2p": 16, "Ba 5d": 11, "Cl 3p": 1, "the rest": 17}}, "ground_state": {"method": "r²SCAN+rVV10", "program": "our DFT code", "energy_above_hull_meV_per_atom": 0, "magnetic_order": "none"}, "notes_on_the_results": {"notes": ["The highest energy at which Ba 5p holds most of the states is −10.12 eV, and the next band begins 1.95 eV above that.", "The remaining notes are on the crystal's structure and ground state.", "The ground state's band edges weren't searched for again with spin–orbit coupling, so its gap with that may be too wide."]}, "run_times": {"this_property": ["Our DFT code, r²SCAN+rVV10 single point with density of states, 2 runs (40 atoms, 36 k-points, 200-point k-mesh for the density of states): 1.7 to 2.0 min each on 16 vCPUs (AMD EPYC).", "Of these, the runs added for the analysis of the shells (methods run: r²SCAN+rVV10) used 33 vCPU-minutes.", "Of these, the runs added for the analysis of the band edges (methods run: r²SCAN+rVV10) used 28 vCPU-minutes.", "A calculation may also rest on runs that weren't added for it."]}}